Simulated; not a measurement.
{"formula": "Nd2WO6", "space_group": "P2_12_12_1", "property": "Bader charges", "method": {"name": "r²SCAN, with Bader's analysis of the density", "program": "our DFT code", "known_error": "In our tests on ten compounds of lanthanides with 4f in the core, our DFT code's charge on the lanthanide was 0.03 to 0.08 e higher than VASP's, and no other element's differed by more."}, "notes": ["Sites are numbered by element in the order of the structure's list, and are given only where an element's atoms differ by 0.05 e or more.", "A Bader charge is not an oxidation state: in a salt it's usually smaller, and in an alloy it also counts how the atoms share the space.", "Our own script averages the atoms' charges, and gives any maximum of the density on a bond between two like atoms of a non-metal or metalloid to those atoms.", "The values leave out spin–orbit coupling.", "The remaining notes are on the crystal's structure and ground state.", "Nd is calculated as trivalent, with its 4f electrons held in the core, so their moment and levels are left out. Its PAW file is pslibrary's, regenerated with an added f projector that was set by agreement with VASP.", "The gap in r²SCAN is usually too narrow, but the 4f levels that are left out, above all Pr's and Tb's, can really lie inside a wide gap, and make the real one narrower still.", "The ground state's values with spin–orbit coupling are our DFT code's without it, plus the changes that VASP finds in r²SCAN, since our DFT code can't add it with our PAW files that hold 4f electrons in the core."], "structure": {"cell": {"a": 5.394, "b": 9.315, "c": 10.202}, "sites": [["Nd", "4a", 0.0253, 0.104, 0.4626], ["Nd", "4a", 0.0301, 0.2191, 0.8693], ["W", "4a", 0.0423, 0.4957, 0.3513], ["O", "4a", 0.066, 0.8505, 0.0244], ["O", "4a", 0.1708, 0.9504, 0.2848], ["O", "4a", 0.1842, 0.636, 0.241], ["O", "4a", 0.1939, 0.6355, 0.8219], ["O", "4a", 0.2195, 0.1098, 0.0642], ["O", "4a", 0.2476, 0.4102, 0.9897]], "relaxed_in": "r²SCAN", "starting_structure": "a calculated one from the Materials Project"}, "values": {"mean_charges_e": {"Nd": 2.27, "W": 3.13, "O": -1.28}, "charges_of_unlike_sites_e": {"O1": -1.29, "O2": -1.22, "O3": -1.24, "O4": -1.26, "O5": -1.32, "O6": -1.34}, "mean_basin_volumes_Å3": {"Nd": 16.6, "W": 8.7, "O": 14.4}}, "ground_state": {"method": "r²SCAN", "program": "our DFT code", "energy_above_hull_meV_per_atom": 0, "magnetic_order_without_4f_moments": "none"}, "run_times": {"this_property": ["Our DFT code, r²SCAN single point with Bader charges (36 atoms, 90 k-points): 47 s on 16 vCPUs (AMD EPYC)."]}}